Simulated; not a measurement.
{"film": "Rh", "face": "Rh(211)", "precursor": "Rh(acac)(CO)2", "co_reactants": ["NH3"], "abbreviations": {"Hacac": "acetylacetone (enol), C5H8O2", "acac": "acetylacetonate, C5H7O2"}, "about": "A calculated cycle of thermal atomic layer deposition (ALD), in growth on one face of the film itself, so it says nothing of nucleation on another material. Its values are calculated, and use a measurement only where they say so. The precursor and the process may never have been tried, and volatility wasn't calculated. * marks an adsorbed species, (g) a gas and (s) a solid. Formulas show which atoms are joined, and no multiple bonds.", "caveat": "In rev-vdW-DF2's tests of this slab with Cl, CO and an adatom, a finer k-mesh than the energies' moved an energy of adsorption by up to 0.02 eV (1.3%), a wider cell (where the site was the same) by 0.006 eV (0.4%), and more held layers by 0.03 eV (1.7%), where the percentages are of those energies' mean size. The clean slab has no moment in rev-vdW-DF2, but r²SCAN+rVV10 has a magnetic state that is 2 meV an atom lower, which isn't used.", "series": ["Thermal ALD on Rh(211) with NH3, in which the metal's precursor changes", "Thermal ALD on Rh(211) from Rh(acac)(CO)2, in which the co-reactant changes", "Thermal ALD from Rh(acac)(CO)2 and NH3, in which the film or its face changes"], "conditions": "Rh(acac)(CO)2 at 10 Pa for 2 s, then NH3 at 100 Pa for 10 s, each followed by 5 s in vacuum.", "method": {"slab": "The slab was cut from the crystal at rev-vdW-DF2's lattice (a = 3.811 Å), and is 8.4 Å thick, with its lowest 50% of atoms held. It has (111) terraces three atoms wide, between (100) steps.", "dft": "Plane-wave PAW DFT in our DFT code. Each adsorbed fragment and each step was calculated alone on a slab about 11 to 14 Å wide. Learned potentials proposed poses and paths, and rev-vdW-DF2 gave the structures and the adsorbates' harmonic vibrations. r²SCAN+rVV10, optB88-vdW and RPBE are single points on those. optB88-vdW is close kin to rev-vdW-DF2, so their agreement shows little. RPBE has no dispersion, and can leave a molecule unbound on those structures, which acts as a false barrier to its landing, so its kinetics means little for bulky precursors.", "network": "The steps were listed by rule: the loss of each ligand, the scissions of small fragments, chosen transfers of H and of ligands, and the ways to volatile products. A step outside that list may be faster. A metal complex or silane that any of our cycles doses is taken only in the pose in which it lands, even where a step makes it on the face. Some have a form that is lower by 0.2 to about 2 eV, so such a step can be far too slow. A larger ligand breaks down only by the one or two routes that a rough search with the learned potential PET-MAD found easiest, and takes H in one order. That choice matters: for one Ru precursor, adding other cycles' carbon fragments cut the growth 7 to 600 times, and the precursor's own deposition thousands of times.", "rates": "Harmonic transition-state theory, on the adsorbates' own modes less a saddle's lowest, with those under 50 cm⁻¹ raised to that, and ideal gases with their full entropy. There's no tunnelling, and equivalent paths count once. Diffusion and a molecule's landing in its adsorbed state are assumed to have no barrier. An atom joins or leaves a solid, with no barrier, as a bare adatom. On a flat face a lone one usually lies well above the solid, so the last ligand may leave more easily at a real step or island. A metal atom can also do so with one of the face's O, as at a kink, and in a further run with one halogen. Either can give etching, which may or may not be real. Where DFT's layers of a compound film's own elements, or of Al or Zn, gather into islands, atoms also pass straight between those and the solids, which can speed etching as well as growth, though a step's values are a lone adatom's. Other atoms first have to leave theirs.", "simulation": "Our own mean-field rate equations, with 15 sites a nm² and nothing fitted to measurements, ran from the clean face for up to 100 cycles. Residues can go on building up for thousands, so even a growth that isn't marked as still changing may later fall, or stop. By-products never return, one with a metal, Si or B but no C or H leaves no faster than its vapour pressure in that functional allows (where it isn't also a reactant, and the calculated solids and 100 Pa of O2 can make it up; RPBE's is often many powers of ten above the others', and can give false etching), and the face keeps its structure. In a cycle, residues stay on top and block the face, and a solid that their chemical potentials favour is only noted. The precursor was also run by itself, on the steps that all its cycles on this face share, and once more with its metal's carbides, nitrides, oxides and phosphides free to grow and one atomic layer of the film within reach. Any carbon of its own can also become graphite, with no barrier, in a third such run, and in no other. In those three its own O, and its N except on a nitride, are crowded as its other fragments are. No other solid has a surface of its own, so the model can miss the growth of an oxide that ends a real window. The cycles ended sooner only where they repeated exactly, or were very slow to integrate. Any others are marked as still changing if their deposit varied by over 5% plus 0.005 atoms a nm² in the last 30, unless they swing. A swing's mean can depend on the time steps. Bare foreign adatoms that are under 1e-20 a site name no solid, unless the face also holds islands of them, or bare carbon chains.", "crowding": "A fragment's binding weakens as in DFT's layers of it, or of one with the same two or more atoms other than H, and steeply beyond the densest, which a small cell can make too sharp for a large ligand. Any other, and NH3, is raised by the layer's spreading pressure times its van der Waals footprint, and if it's volatile by at most its binding. Any attraction in DFT's layers is left out, unless single atoms gather into islands. A gas with a calculated vapour pressure counts as volatile above 1e-4 Pa, a sharp switch that can itself start or stop the growth. Only this cycle's own layers lend their curves, so another cycle on this face may crowd the same fragment differently. A molecule that may lie on top of the layer takes almost no room, so one that evaporates slowly can pile up past a layer. A metal complex's saddle is raised as its reactants are, and any other by the mean of its two sides. There are no hydrogen bonds between unlike species, so NH3 and H2O are hindered too much. In 5678 of our rev-vdW-DF2 calculations of a fragment or a saddle in a layer of another, made after this rule was chosen, the mean rise was 0.52 eV, and 0.80 eV by this rule, whose mean error was 0.50 eV (77% of the rises' mean size). 40% of those layers were of O, CO, Cl or F, and 75% on pure metals. A full layer can jam, since a step's products need their whole size in it, which can give a false lack of growth. Growth can be very sensitive to those sizes: making one residue 7% smaller cut one cycle's a hundredfold, and giving fragments that differ only in H their own sizes, in place of one, moved some onsets by over 200 K, in several functionals alike. The model also assumes that H crowds only H, that bare metal atoms crowd only each other, that a co-reactant's own O, N, halogen, Si, B, Al or Zn species crowd only each other (but for O beside a halide or oxide precursor), and that all the rest crowd each other. In DFT's layers those groups do crowd each other. The assumption stands in for a real layer's defects and for reactions on top of it, so the groups' amounts can add up to more than a real face holds. One further run has a single group. Where a layer was calculated in two cells, and its lone fragment binds more strongly in the wider one than in the narrower, that gain is left out, as is any smaller repulsion."}, "checks_against_measurements": ["This model missed our pass mark against published processes (70% of each outcome right, and temperatures within 50 K, better than guessing their median and 75% in order). So did an earlier version, whose cases guided its changes. It ran at its own doses, on flat faces, and is fitted to no case, but wasn't built blind to any. Growth counted, self-limited or not, at any temperature that the paper tried, unless one foreign solid stayed favoured. The figures are rev-vdW-DF2's. Its new cases are too few for a pass. Of 6 processes that grew the metal, it grew it in 3, but all of those are just old cases with one more dose. In 6 that grew an oxide or a nitride, it grew no metal, but nothing else either. For 7 precursors, its temperatures of decomposition were a mean 219 K from the published ones (42% of the absolute temperature; +162 K with its sign), or 120 K (23%; +40 K) if their carbon can become graphite, against 85 K for guessing their median. Many of the published ones are only upper bounds, and one is disputed. On the old cases, which are no test of the changes, it grew the metal in 19 of the 24 that did (RPBE in 4, and rev-vdW-DF2 in 2 if every adsorbate crowds every other), and wrongly in 3 of the 11 that didn't. It was off by 78 K (16%; +58 K) in 18 lowest reported temperatures of growth, against 47 K for guessing, and by 267 K (50%; +255 K) in 8 of decomposition, or 126 K (24%; +37 K) with graphite, against 86 K. Temperatures outside 50 to 650 °C count as those ends, and without graphite 9 of the 15 precursors didn't decompose below 650 °C. Most of the processes that grew the metal burn the ligands of Ru, Rh or Ir, and none confirms the model's growth from a chloride, or of a silicide or an aluminide.", "Against the tabulated enthalpies of 26 whole reactions of 12 precursors (halides, carbonyls and RuO₄), for each molecule of precursor, the mean absolute error was 1.57 eV (47% of the mean size) in rev-vdW-DF2, 1.59 (47%) in r²SCAN+rVV10, 1.94 (57%) in optB88-vdW and 1.76 (52%) in RPBE. Every one was too far uphill in every method, so the methods' spread doesn't show this error. VASP repeated three of them in all but RPBE, and was a further 0.05 to 0.36 eV uphill (2% to 13% of the error). In rev-vdW-DF2, 93 differences between them of over 0.3 eV (5.1 on average) were 15% off, and 95% had the right sign. So rev-vdW-DF2 missed our pass mark (0.5 eV and 15%). For 3 that burn two precursors' ligands, the mean absolute error was 5.53 eV (8.9% of the mean size) in rev-vdW-DF2, 4.46 (7.1%) in r²SCAN+rVV10, 5.67 (9.1%) in optB88-vdW and 4.88 (7.8%) in RPBE. So rev-vdW-DF2 missed our pass mark (the same).", "Against 15 barriers of small molecules on Ru, Rh, Ir and NiAl, derived from measurements (three are those of functionals that match molecular beams, one of them RPBE), the mean absolute error was 0.41 eV (46% of the mean size) in rev-vdW-DF2, 0.50 (55%) in r²SCAN+rVV10, 0.35 (39%) in optB88-vdW and 0.16 (18%) in RPBE. On average rev-vdW-DF2 put the 7 from the gas 0.56 eV (77%) too low, the 5 splittings on the surface 0.29 eV (31%) too low and the 3 recombinations 0.28 eV (22%) too high. In rev-vdW-DF2, 29 differences between them of over 0.2 eV (0.87 on average) were 58% off, and 86% had the right sign. So rev-vdW-DF2 missed our pass mark (0.2 eV and 25%, with differences under 50% off and 85% right in sign). RPBE met it. Trends between faces are barely tested. No measured case had a halogen, a precursor or a large ligand, or was on Mo or a silicide.", "Against 9 binding energies of H, O and small molecules on Ru, Rh and Ir, derived from measurements, the mean absolute error was 0.33 eV (29% of the mean size) in rev-vdW-DF2, 0.49 (43%) in r²SCAN+rVV10, 0.33 (29%) in optB88-vdW and 0.29 (25%) in RPBE. In rev-vdW-DF2, all of them were too strong. RPBE's error is mostly that of NH₃ and two alkanes, which it binds too weakly or not at all. In rev-vdW-DF2, 7 differences between them of over 0.2 eV (0.61 on average) were 25% off, and 100% had the right sign. So rev-vdW-DF2 missed our pass mark (0.2 eV and 25%, with differences under 50% off and 85% right in sign). Trends between faces are barely tested. No measured case had a halogen, a precursor or a large ligand, or was on Mo or a compound."], "this_network": {"fragments": 70, "steps": {"with a saddle": 108, "with no saddle on their lowest proposed path": 1}, "layers": 17}, "how_steps_are_given": "Each functional's list is the reaction energy and the barrier (electronic, in eV), and log10 of the rate constant per second at 200, 300 and 400 °C. All are for the bare face, and count from reactants that lie apart, so crowding changes them. A rate is the constant times each reactant's coverage, and a landing's is for one site at its dose's pressure. The bonds and the prefactor are rev-vdW-DF2's, and the prefactor goes with the electronic barrier at 300 °C. The lists of fastest steps rank only scissions, chosen transfers and desorption, and not additions or most other reverse steps, which may be faster.", "cycle": {"simulation": "rev-vdW-DF2's at 375 °C", "outcome": "self-limited growth", "its last cycle's balance for each Rh atom, to two figures, without traces but with side reactions, which an endless supply of gas can make huge": "Rh(acac)(CO)2(g) + 55000 NH3(g) → Rh(s) + 0.064 C2H2(g) + 2.9 HCN(g) + 4 CO(g) + 83000 H2(g) + 28000 N2(g)", "route": "One closed route along that cycle's net flows, for one unit of Rh. Others run beside it, so its net reaction needn't be the balance.", "net": {"reaction": "Rh(acac)(CO)2(g) + 3 NH3(g) → Rh(s) + 3 HCN(g) + 4 CO(g) + 13/2 H2(g)", "electronic energy, and free energy at 200, 300 and 400 °C with each gas at 1 bar, in eV": {"rev-vdW-DF2": [10.91, 2.98, 1.68, 0.38], "r²SCAN+rVV10": [12.06, 4.13, 2.84, 1.53], "optB88-vdW": [10.47, 2.54, 1.24, -0.06], "RPBE": [10.07, 2.14, 0.85, -0.46]}, "agreement": "The functionals agree on the sign at 300 °C, where they differ by up to 1.99 eV, or 120% of its mean size.", "by_other_methods": {"about": "Enthalpy at 298 K, partly from measurement. The gases and the solid's free atoms are in each method, in Gaussians, with rev-vdW-DF2's vibrations. The atoms condense by their elements' measured enthalpies of sublimation (CRC Handbook, 2000), and a compound forms from its elements in rev-vdW-DF2. It has no spin–orbit coupling, whose lowering of a heavy atom would put deposition further downhill. No rate or simulation uses it. Against the tabulated enthalpies of 12 reductions of gaseous halides and oxides by H₂, the mean absolute error was 0.46 eV (20% of the mean size) in ωB97M-V, 0.55 (23%) in ωB97M(2) and 0.35 (15%) in CCSD(T). So ωB97M-V missed our pass mark (0.5 eV and 15%). On the 26 reactions by which the slabs' methods were checked, the mean absolute error was 0.72 eV (21% of the mean size) in ωB97M-V, 0.85 (25%) in ωB97M(2) and 0.32 (9.4%) in CCSD(T). On the 3 that burn ligands, the mean absolute error was 1.68 eV (2.7% of the mean size) in ωB97M-V, 1.68 (2.7%) in ωB97M(2) and 0.32 (2.1%) in CCSD(T) (on the 1 that gave a value). No scored case had Rh or Ir.", "enthalpy_at_25_°C_eV": {"CCSD(T)": 7.53, "ωB97M-V": 7.78, "ωB97M(2)": 8.03}}}, "doses": [{"dose": "Rh(acac)(CO)2", "sum": "Rh(acac)(CO)2(g) → Rh(s) + 4 CO(g) + 7/2 H2(g) + 3 C*", "steps": [{"step": "Rh(acac)(CO)2(g) → Rh(acac)(CO)2*", "rev-vdW-DF2": [-4.12, 0.0, 3.7, 3.7, 3.6], "r²SCAN+rVV10": [-4.77, 0.0, 3.7, 3.7, 3.6], "optB88-vdW": [-4.07, 0.0, 3.7, 3.7, 3.6], "RPBE": [-1.68, 0.0, 3.7, 3.7, 3.6]}, {"step": "Rh(acac)(CO)2* → Rh(CO)2* + acac*", "rev-vdW-DF2": [-0.29, 0.33, 9.1, 9.7, 10.1], "r²SCAN+rVV10": [-0.34, 0.34, 9.0, 9.6, 10.0], "optB88-vdW": [-0.22, 0.36, 8.8, 9.4, 9.9], "RPBE": [-0.38, 0.39, 8.5, 9.2, 9.7], "bonds_at_the_saddle": "Rh–O 2.88 Å", "log10_prefactor": 12.6}, {"step": "acac* → CH3C(O)CHC(CH2)O* + H*", "rev-vdW-DF2": [-0.22, 0.56, 7.7, 8.5, 9.0], "r²SCAN+rVV10": [-0.31, 0.52, 8.1, 8.8, 9.3], "optB88-vdW": [-0.15, 0.68, 6.4, 7.4, 8.2], "RPBE": [0.04, 0.82, 4.9, 6.2, 7.1], "bonds_at_the_saddle": "C–H 1.45 Å", "log10_prefactor": 13.4}, {"step": "CH3C(O)CHC(CH2)O* → CH2C(O)CHC(CH2)O* + H*", "rev-vdW-DF2": [-0.23, 0.53, 8.3, 9.0, 9.6], "r²SCAN+rVV10": [-0.37, 0.48, 8.8, 9.4, 9.9], "optB88-vdW": [-0.19, 0.59, 7.7, 8.5, 9.2], "RPBE": [0.18, 0.84, 5.0, 6.4, 7.3], "bonds_at_the_saddle": "C–H 1.42 Å", "log10_prefactor": 13.7}, {"step": "CH2C(O)CHC(CH2)O* → CH2C(O)CHC(CH)O* + H*", "rev-vdW-DF2": [-0.08, 0.58, 8.1, 9.0, 9.6], "r²SCAN+rVV10": [-0.18, 0.55, 8.4, 9.3, 9.8], "optB88-vdW": [0.03, 0.69, 6.9, 8.0, 8.8], "RPBE": [0.11, 0.78, 6.0, 7.3, 8.1], "bonds_at_the_saddle": "C–H 1.61 Å", "log10_prefactor": 14.1}, {"step": "CH2C(O)CHC(CH)O* → CH2C(O)CHC(C)O* + H*", "rev-vdW-DF2": [-0.25, 0.59, 8.3, 9.2, 9.8], "r²SCAN+rVV10": [-0.29, 0.62, 8.0, 9.0, 9.6], "optB88-vdW": [-0.18, 0.69, 7.2, 8.3, 9.1], "RPBE": [-0.32, 0.57, 8.6, 9.4, 10.0], "bonds_at_the_saddle": "C–H 1.46 Å", "log10_prefactor": 14.4}, {"step": "CH2C(O)CHC(C)O* → CHC(O)CHC(C)O* + H*", "rev-vdW-DF2": [0.17, 0.86, 5.3, 6.6, 7.6], "r²SCAN+rVV10": [0.09, 0.85, 5.4, 6.7, 7.7], "optB88-vdW": [0.29, 0.99, 4.0, 5.6, 6.7], "RPBE": [0.39, 1.09, 2.9, 4.7, 6.0], "bonds_at_the_saddle": "C–H 1.61 Å", "log10_prefactor": 14.2}, {"step": "CHC(O)CHC(C)O* → CC(O)CHC(C)O* + H*", "rev-vdW-DF2": [-0.59, 0.54, 9.0, 9.8, 10.4], "r²SCAN+rVV10": [-0.66, 0.52, 9.1, 9.9, 10.4], "optB88-vdW": [-0.49, 0.62, 8.1, 9.0, 9.7], "RPBE": [-0.63, 0.51, 9.3, 10.0, 10.6], "bonds_at_the_saddle": "C–H 1.53 Å", "log10_prefactor": 14.5}, {"step": "CC(O)CHC(C)O* → CHC(C)O* + CCO*", "rev-vdW-DF2": [0.15, 1.38, 0.2, 2.7, 4.5], "r²SCAN+rVV10": [0.2, 1.6, -2.2, 0.8, 2.8], "optB88-vdW": [0.11, 1.29, 1.1, 3.5, 5.1], "RPBE": [-0.28, 1.0, 4.3, 6.1, 7.3], "bonds_at_the_saddle": "C–C 1.95 Å", "log10_prefactor": 14.8}, {"step": "Rh(CO)2* → Rh(CO)* + CO*", "rev-vdW-DF2": [-0.12, 0.19, 10.4, 10.7, 11.0], "r²SCAN+rVV10": [-0.1, 0.2, 10.3, 10.7, 10.9], "optB88-vdW": [-0.12, 0.18, 10.5, 10.9, 11.1], "RPBE": [-0.19, 0.2, 10.3, 10.7, 11.0], "bonds_at_the_saddle": "Rh–C 2.98 Å", "log10_prefactor": 12.4}, {"step": "CHC(C)O* → CCO* + CH*", "rev-vdW-DF2": [-0.44, 0.91, 4.3, 5.9, 7.1], "r²SCAN+rVV10": [-0.55, 0.96, 3.8, 5.5, 6.7], "optB88-vdW": [-0.31, 1.03, 3.0, 4.9, 6.2], "RPBE": [-0.28, 1.11, 2.2, 4.2, 5.6], "bonds_at_the_saddle": "C–C 1.88 Å", "log10_prefactor": 13.9}, {"step": "Rh(CO)* → Rh* + CO*", "rev-vdW-DF2": [-0.03, 0.23, 10.4, 10.9, 11.2], "r²SCAN+rVV10": [-0.03, 0.24, 10.4, 10.9, 11.2], "optB88-vdW": [-0.07, 0.19, 10.9, 11.3, 11.5], "RPBE": [-0.05, 0.16, 11.2, 11.5, 11.7], "bonds_at_the_saddle": "Rh–C 2.53 Å", "log10_prefactor": 12.9}, {"step": "CCO* → CO* + C*", "times": "2", "rev-vdW-DF2": [-0.96, 0.45, 8.7, 9.5, 10.1], "r²SCAN+rVV10": [-1.08, 0.47, 8.5, 9.4, 10.0], "optB88-vdW": [-0.93, 0.45, 8.7, 9.5, 10.1], "RPBE": [-1.0, 0.44, 8.8, 9.6, 10.2], "bonds_at_the_saddle": "C–C 1.90 Å", "log10_prefactor": 13.5}, {"step": "CO* → CO(g)", "times": "4", "rev-vdW-DF2": [2.17, 2.17, -6.7, -2.8, -0.1], "r²SCAN+rVV10": [2.37, 2.37, -8.8, -4.5, -1.6], "optB88-vdW": [2.11, 2.11, -6.1, -2.3, 0.3], "RPBE": [1.76, 1.76, -2.3, 0.9, 3.0], "log10_prefactor": 16.3}, {"step": "CH* → C* + H*", "rev-vdW-DF2": [-0.16, 0.72, 6.8, 7.9, 8.7], "r²SCAN+rVV10": [-0.24, 0.72, 6.8, 7.9, 8.7], "optB88-vdW": [-0.09, 0.81, 5.8, 7.1, 8.0], "RPBE": [-0.11, 0.77, 6.2, 7.5, 8.3], "bonds_at_the_saddle": "C–H 1.37 Å", "log10_prefactor": 14.2}, {"step": "2 H* → H2*, with no saddle by assumption", "times": "7/2", "note": "Many starts of H2* fell apart as they relaxed on the learned potential PET-MAD, so the simulation lets it split and rejoin with no saddle, beside any path that has one. DFT didn't test that.", "reaction_energy_eV": {"rev-vdW-DF2": 0.54, "r²SCAN+rVV10": 0.6, "optB88-vdW": 0.52, "RPBE": 0.48}}, {"step": "H2* → H2(g)", "times": "7/2", "rev-vdW-DF2": [0.59, 0.59, 8.3, 9.3, 10.0], "r²SCAN+rVV10": [0.75, 0.75, 6.5, 7.8, 8.7], "optB88-vdW": [0.52, 0.52, 9.0, 9.8, 10.4], "RPBE": [0.38, 0.38, 10.5, 11.1, 11.5], "log10_prefactor": 14.4}, {"step": "Rh* → Rh(s)", "reaction_energy_eV": {"rev-vdW-DF2": -0.4, "r²SCAN+rVV10": -0.39, "optB88-vdW": -0.38, "RPBE": -0.34}}]}, {"dose": "NH3", "sum": "3 NH3(g) + 3 C* → 3 HCN(g) + 3 H2(g)", "steps": [{"step": "NH3(g) → NH3*", "times": "3", "rev-vdW-DF2": [-1.21, 0.0, 5.3, 5.2, 5.2], "r²SCAN+rVV10": [-1.32, 0.0, 5.3, 5.2, 5.2], "optB88-vdW": [-1.2, 0.0, 5.3, 5.2, 5.2], "RPBE": [-0.71, 0.0, 5.3, 5.2, 5.2]}, {"step": "NH3* → NH2* + H*", "times": "3", "rev-vdW-DF2": [-0.35, 0.86, 4.2, 5.6, 6.5], "r²SCAN+rVV10": [-0.43, 0.86, 4.3, 5.6, 6.5], "optB88-vdW": [-0.32, 0.91, 3.7, 5.1, 6.1], "RPBE": [-0.24, 0.97, 3.1, 4.6, 5.7], "bonds_at_the_saddle": "N–H 1.43 Å", "log10_prefactor": 13.1}, {"step": "NH2* → NH* + H*", "times": "3", "rev-vdW-DF2": [0.19, 1.26, 2.0, 4.0, 5.4], "r²SCAN+rVV10": [0.14, 1.29, 1.7, 3.7, 5.2], "optB88-vdW": [0.25, 1.35, 1.1, 3.2, 4.7], "RPBE": [0.34, 1.44, 0.1, 2.4, 4.0], "bonds_at_the_saddle": "N–H 1.55 Å", "log10_prefactor": 15.1}, {"step": "NH* → H* + N*", "times": "3", "rev-vdW-DF2": [-0.13, 1.06, 3.4, 5.1, 6.4], "r²SCAN+rVV10": [-0.22, 1.08, 3.2, 5.0, 6.2], "optB88-vdW": [-0.1, 1.11, 2.9, 4.7, 6.0], "RPBE": [-0.1, 1.09, 3.1, 4.9, 6.2], "bonds_at_the_saddle": "N–H 1.46 Å", "log10_prefactor": 14.5}, {"step": "C* + N* → CN*", "times": "3", "rev-vdW-DF2": [0.06, 1.67, -4.6, -1.5, 0.7], "r²SCAN+rVV10": [0.15, 1.82, -6.3, -2.9, -0.5], "optB88-vdW": [-0.04, 1.57, -3.6, -0.7, 1.4], "RPBE": [0.02, 1.58, -3.7, -0.8, 1.3], "bonds_at_the_saddle": "C–N 2.11 Å", "log10_prefactor": 13.1}, {"step": "CN* + H* → HCN*", "times": "3", "rev-vdW-DF2": [0.35, 0.72, 5.3, 6.7, 7.6], "r²SCAN+rVV10": [0.43, 0.78, 4.8, 6.2, 7.3], "optB88-vdW": [0.33, 0.75, 5.1, 6.5, 7.5], "RPBE": [0.38, 0.72, 5.3, 6.7, 7.6], "bonds_at_the_saddle": "C–H 1.49 Å", "log10_prefactor": 13.1}, {"step": "HCN* → HCN(g)", "times": "3", "rev-vdW-DF2": [2.24, 2.24, -6.2, -2.2, 0.7], "r²SCAN+rVV10": [2.55, 2.55, -9.5, -4.9, -1.6], "optB88-vdW": [2.06, 2.06, -4.3, -0.6, 2.0], "RPBE": [1.31, 1.31, 3.6, 6.0, 7.6], "log10_prefactor": 17.5}, {"step": "2 H* → H2*", "times": "3", "rev-vdW-DF2": [0.54, 0.55, 7.6, 8.7, 9.6], "r²SCAN+rVV10": [0.6, 0.6, 6.9, 8.2, 9.1], "optB88-vdW": [0.52, 0.55, 7.7, 8.9, 9.6], "RPBE": [0.48, 0.5, 8.2, 9.3, 10.0], "bonds_at_the_saddle": "H–H 1.06 Å", "log10_prefactor": 13.5}, {"step": "H2* → H2(g)", "times": "3", "values": "as above"}]}]}, "competing_reactions": {"fastest_steps_of_each_reactant_and_ligand": {"Rh(acac)(CO)2*": [{"step": "Rh(acac)(CO)2* → Rh(acac)(CO)* + CO*", "rev-vdW-DF2": [-0.26, 0.12, 11.9, 12.1, 12.2], "r²SCAN+rVV10": [-0.26, 0.13, 11.8, 12.0, 12.2], "optB88-vdW": [-0.25, 0.11, 12.0, 12.2, 12.3], "RPBE": [-0.38, 0.07, 12.3, 12.5, 12.6], "bonds_at_the_saddle": "Rh–C 2.44 Å", "log10_prefactor": 13.1}, {"step": "Rh(acac)(CO)2* → Rh(CO)2* + acac*", "values": "as above"}, {"step": "Rh(acac)(CO)2* → Rh(CH3C(O)CHC(CH2)O)(CO)2* + H*", "rev-vdW-DF2": [-0.28, 0.53, 8.1, 8.8, 9.3], "r²SCAN+rVV10": [-0.4, 0.47, 8.7, 9.3, 9.8], "optB88-vdW": [-0.18, 0.67, 6.5, 7.5, 8.2], "RPBE": [0.03, 0.84, 4.7, 6.0, 7.0], "bonds_at_the_saddle": "C–H 1.47 Å", "log10_prefactor": 13.4}, {"step": "Rh(acac)(CO)2* → Rh(acac)(CO)2(g)", "rev-vdW-DF2": [4.12, 4.12, -25.6, -18.0, -12.7], "r²SCAN+rVV10": [4.77, 4.77, -32.5, -23.7, -17.5], "optB88-vdW": [4.07, 4.07, -25.2, -17.6, -12.3], "RPBE": [1.68, 1.68, 0.3, 3.4, 5.6], "log10_prefactor": 18.2}], "NH3*": [{"step": "NH3* + NH* → 2 NH2*", "rev-vdW-DF2": [-0.54, 0.74, 5.1, 6.3, 7.0], "r²SCAN+rVV10": [-0.57, 0.77, 4.8, 6.0, 6.8], "optB88-vdW": [-0.56, 0.71, 5.4, 6.5, 7.2], "RPBE": [-0.59, 0.77, 4.7, 5.9, 6.8], "bonds_at_the_saddle": "N–H 1.25 Å, H–N 1.36 Å", "log10_prefactor": 12.7}, {"step": "NH3* + O* → NH2* + OH*", "rev-vdW-DF2": [-0.46, 0.75, 4.7, 6.0, 6.9], "r²SCAN+rVV10": [-0.56, 0.7, 5.2, 6.4, 7.2], "optB88-vdW": [-0.45, 0.73, 4.9, 6.1, 7.0], "RPBE": [-0.38, 0.86, 3.6, 5.0, 6.1], "bonds_at_the_saddle": "N–H 2.42 Å, H–O 0.99 Å", "log10_prefactor": 12.6}, {"step": "NH3* → NH2* + H*", "values": "as above"}, {"step": "NH3* → NH3(g)", "rev-vdW-DF2": [1.21, 1.21, 2.9, 4.9, 6.3], "r²SCAN+rVV10": [1.32, 1.32, 1.7, 3.9, 5.5], "optB88-vdW": [1.2, 1.2, 3.0, 5.0, 6.4], "RPBE": [0.71, 0.71, 8.3, 9.3, 10.1], "log10_prefactor": 15.6}], "acac*": [{"step": "acac* → CH3C(O)CHC(CH2)O* + H*", "values": "as above"}, {"step": "acac* + NH3* → Hacac* + NH2*", "rev-vdW-DF2": [-0.1, 0.98, 2.5, 4.0, 5.1], "r²SCAN+rVV10": [-0.09, 0.99, 2.3, 3.8, 4.9], "optB88-vdW": [-0.04, 1.01, 2.1, 3.7, 4.8], "RPBE": [-0.02, 1.06, 1.5, 3.2, 4.4], "bonds_at_the_saddle": "N–H 1.46 Å, O–H 1.13 Å", "log10_prefactor": 12.6}], "CO*": [{"step": "CO* → C* + O*", "rev-vdW-DF2": [0.45, 1.7, -5.8, -2.8, -0.6], "r²SCAN+rVV10": [0.34, 1.67, -5.5, -2.5, -0.4], "optB88-vdW": [0.59, 1.78, -6.7, -3.5, -1.2], "RPBE": [0.75, 2.07, -9.8, -6.0, -3.4], "bonds_at_the_saddle": "C–O 2.04 Å", "log10_prefactor": 12.2}, {"step": "CO* → CO(g)", "values": "as above"}]}, "the_precursor_alone": {"about": "One dose and purge of the precursor on the clean face at 400 °C, in rev-vdW-DF2's simulation.", "gases_given_off_less_taken_up_per_nm2": {"CO(g)": 15, "H2(g)": 14, "Rh(acac)(CO)2(g)": -3.9}, "left_on_each_nm2": {"C2*": 4.2, "C*": 3.1}, "one_of_its_routes": "Rh(acac)(CO)2(g) → Rh(s) + 4 CO(g) + 7/2 H2(g) + 3/2 C2*", "steps": [{"step": "Rh(acac)(CO)2(g) → Rh(acac)(CO)2*", "values": "as above"}, {"step": "Rh(acac)(CO)2* → Rh(CO)2* + acac*", "values": "as above"}, {"step": "acac* → CH3C(O)CHC(CH2)O* + H*", "values": "as above"}, {"step": "CH3C(O)CHC(CH2)O* → CH2C(O)CHC(CH2)O* + H*", "values": "as above"}, {"step": "CH2C(O)CHC(CH2)O* → CH2C(O)CHC(CH)O* + H*", "values": "as above"}, {"step": "CH2C(O)CHC(CH)O* → CH2C(O)CHC(C)O* + H*", "values": "as above"}, {"step": "CH2C(O)CHC(C)O* → CHC(O)CHC(C)O* + H*", "values": "as above"}, {"step": "CHC(O)CHC(C)O* → CC(O)CHC(C)O* + H*", "values": "as above"}, {"step": "CC(O)CHC(C)O* → CHC(C)O* + CCO*", "values": "as above"}, {"step": "Rh(CO)2* → Rh(CO)* + CO*", "values": "as above"}, {"step": "CHC(C)O* → CCO* + CH*", "values": "as above"}, {"step": "Rh(CO)* → Rh* + CO*", "values": "as above"}, {"step": "CCO* → CO* + C*", "times": "2", "values": "as above"}, {"step": "CO* → CO(g)", "times": "4", "values": "as above"}, {"step": "CH* → C* + H*", "values": "as above"}, {"step": "2 C* → C2*", "times": "3/2", "rev-vdW-DF2": [0.57, 2.02, -8.1, -4.4, -1.8], "r²SCAN+rVV10": [0.72, 2.25, -10.6, -6.4, -3.5], "optB88-vdW": [0.42, 1.91, -7.0, -3.4, -1.0], "RPBE": [0.5, 1.9, -6.9, -3.4, -0.9], "bonds_at_the_saddle": "C–C 1.93 Å", "log10_prefactor": 13.3}, {"step": "2 H* → H2*, with no saddle by assumption", "times": "7/2", "values": "as above"}, {"step": "H2* → H2(g)", "times": "7/2", "values": "as above"}, {"step": "Rh* → Rh(s)", "values": "as above"}]}, "by_thermodynamics": {"about": "Each reactant's most favourable overall reaction by itself or with the film, whatever its rate, among the calculated solids and this network's gases, by rev-vdW-DF2's free energy at 300 °C.", "Rh(acac)(CO)2": {"reaction": "Rh(acac)(CO)2(g) → Rh(s) + 13/4 C(s) + 2 CO2(g) + 7/4 CH4(g)", "electronic energy, and free energy at 200, 300 and 400 °C with each gas at 1 bar, in eV": {"rev-vdW-DF2": [-2.56, -4.16, -4.47, -4.76], "r²SCAN+rVV10": [-2.56, -4.16, -4.46, -4.75], "optB88-vdW": [-2.48, -4.07, -4.38, -4.67], "RPBE": [-2.2, -3.8, -4.1, -4.4]}, "agreement": "The functionals agree on the sign at 300 °C, where they differ by up to 0.37 eV, or 9% of its mean size."}, "NH3": {"reaction": "NH3(g) → 3/2 H2(g) + 1/2 N2(g)", "electronic energy, and free energy at 200, 300 and 400 °C with each gas at 1 bar, in eV": {"rev-vdW-DF2": [0.84, -0.01, -0.12, -0.24], "r²SCAN+rVV10": [0.99, 0.14, 0.03, -0.09], "optB88-vdW": [0.77, -0.08, -0.19, -0.31], "RPBE": [0.8, -0.05, -0.16, -0.28]}, "agreement": "The functionals disagree on the sign at 300 °C, where they differ by up to 0.22 eV, or 176% of its mean size."}}, "decomposition_in_the_gas": {"method": "Single points in Gaussian bases in our DFT code, on PBE0-D3(BJ) structures, for the single steps that a search with the learned potential OrbMol-v2 found likeliest. Saddles have transition-state theory's rates, and bonds that break without one a ceiling, from rejoining at every collision. The rates are for 10 Pa of the vapour in 100 Pa of N2, and are forward ones alone, so less is lost where the products rejoin. Surfaces, chains and routes of several steps aren't counted, and can be far faster. Against 5 measured rates of silanes' and aluminium alkyls' eliminations at high pressure, the rates were off by a mean factor of 18.1 in ωB97M-V, 19.8 in PBE0-D3(BJ) and 86.0 in r²SCAN-D4. As free-energy barriers, in ωB97M-V, 8 differences between them of over 0.2 eV (0.68 on average) were 29% off, and 100% had the right sign. So ωB97M-V missed our pass mark (tenfold, with differences under 50% off and 85% right in sign). No transition metal's rate was checked, nor the slowing at low pressure. These rates aren't in the simulation.", "Rh(acac)(CO)2": {"no_result": "It isn't given here."}, "NH3": {"fastest_at_400_°C": "NH3 → NH2 + H", "log10 of a ceiling on the calculated channels' forward rate per second at 200, 300 and 400 °C": {"ωB97M-V": [-38.2, -29.6, -23.6], "PBE0-D3(BJ)": [-36.8, -28.6, -22.7], "r²SCAN-D4": [-36.3, -28.1, -22.3], "ωB97M(2)": [-38.4, -29.8, -23.8], "CCSD(T)": [-37.9, -29.4, -23.5]}}}}, "simulated_growth": {"about": "Simulated every 25 °C. Growth is the metal's atoms a nm² in the last cycle, and counts from 0.15. It's unlimited, as in chemical vapour deposition, if it's over 30 or if a dose of the precursor by itself still deposits over a quarter as much after 200 to 1,900 s of it, on the shared steps, which lack any traps or routes that this cycle's add. That deposit may then still be changing, by tenfold or more. What one reactant deposits otherwise is named at about that share, and etching is a net loss of the metal. Such rates assume an endless supply of gas. Self-limited growth needn't be saturated, since the cycle may clear the residues that stop a reactant by itself. A window is where growth is self-limited, the metal's share of the deposit is within 9 at.% of the film's, the precursor doesn't go on depositing with its residues, and no foreign solid is named. One is named only if it's favoured at the end of every dose (in unlimited growth, of the precursor's), among the elements and the incomplete set of compounds, nearly all binary, that were calculated. The face also has to hold over one atom a nm² of each of its foreign elements, even if only in whole ligands, so a solid may be favoured within a window too. Of several, the one that gains most for each of its atoms is named, though another may be more stable. All four functionals put every checked deposition from a halide, a carbonyl or RuO4 too far uphill, by about half of its enthalpy's mean size, so a lack of growth, or etching, may be false even where they agree.", "doubt": "In the model all sites are alike, and each fragment and top has the best place that was found, so on this face every site can act as the step's edge, and the terraces have no paths of their own. As the precursor lands, a ligand already lets go of much of its hold on the metal, so its binding includes that, and its first barriers aren't those of the whole molecule. Whether a search finds such a form is partly chance, and can make similar precursors' binding differ by over 2 eV. The precursor's carbon has no sink in the model's main runs, so any that stays shuts the face, and limits the growth by assumption. A lack of deposition by the precursor alone, or a window's upper end, is therefore no sign that it's stable. In the other limit, if its carbon can also become graphite with no barrier, which may be too easy, the precursor alone first goes on depositing at 125 °C in rev-vdW-DF2. Only bare C atoms and chains become graphite, so any other fragments can jam the face, and delay that by over 100 K. Near or below the simulated amounts of C*, DFT's layers rebuild the face or react, so their saturation is unsure, and a real face may go on reacting. Whether rev-vdW-DF2 has a window rests on which adsorbates are assumed to crowd each other.", "rev-vdW-DF2": {"outcomes": {"50 to 250 °C": "no growth of Rh, with solid C favoured", "275 to 325 °C": "self-limited growth, with solid C favoured", "350 to 650 °C": "self-limited growth"}, "°C": [100, 150, 200, 250, 300, 350, 400], "Rh in a cycle": [0, 0, 0.0066, 0.11, 0.4, 3.2, 3.0], "Rh from the precursor alone, with no sink for its carbon": [0.0072, 0, 0, 0, 0, 0, 0], "Rh from the precursor alone, if its residues can form solids, and its carbon graphite, with no barrier": [0.021, 5.1, 26, 460, 5600, 45000, 130000], "C left in broken ligands by its first dose": [9.9, 13, 11, 11, 11, 11, 12], "at_250_°C_where_the_cycles_give_no_growth": {"left_on_each_nm2": {"C2*": 4.8, "N*": 1.7, "C*": 0.71, "CHC*": 0.5}, "most_limiting_step": "Rh(acac)(CO)2* → Rh(CO)2* + acac*, in the dose and purge of Rh(acac)(CO)2. Its barrier on the bare face is 0.33 eV. Made ten times faster both ways, it raises the growth a few cycles later from 0.11 to 0.17, the most of 37 tried that pile up no residue. Over the last 20 of 200 more cycles the mean growth is 0.17 with that haste, and 0.11 without."}}, "r²SCAN+rVV10": {"outcomes": {"50 to 250 °C": "no growth of Rh, with solid C favoured", "275 to 350 °C": "self-limited growth, with solid C favoured", "375 to 650 °C": "self-limited growth"}, "°C": [100, 150, 200, 250, 300, 350, 400], "Rh in a cycle": [0, 0, 0.016, 0.1, 0.53, 1.5, 3.2], "Rh from the precursor alone, with no sink for its carbon": [0.0054, 0, 0, 0, 0.0071, 0, 0], "Rh from the precursor alone, if its residues can form solids, and its carbon graphite, with no barrier": [0.01, 0.39, 6.6, 37, 480, 4700, 33000], "earlier_cycles_that_did_grow_where_the_last_doesn't,_if_ten_or_more": {"250 °C": 12}, "C left in broken ligands by its first dose": [12, 12, 13, 11, 11, 11, 12], "at_250_°C_where_the_cycles_give_no_growth": {"left_on_each_nm2": {"C2*": 4.2, "N*": 2.4, "CHC*": 1.8, "C*": 1.4}, "most_limiting_step": "CH3* + H* → CH4*, in the dose and purge of NH3. Its barrier on the bare face is 0.85 eV. Made ten times faster both ways, it raises the growth a few cycles later from 0.1 to 0.4, the most of 33 tried that pile up no residue. Over the last 20 of 200 more cycles the mean growth is 0.45 with that haste, and 0.1 without."}}, "optB88-vdW": {"outcomes": {"50 to 200 °C": "no growth of Rh, with solid C favoured", "225 to 325 °C": "self-limited growth, with solid C favoured", "350 to 650 °C": "self-limited growth"}, "°C": [100, 150, 200, 250, 300, 350, 400], "Rh in a cycle": [0, 0, 0.069, 0.54, 1.4, 3.8, 3.6], "Rh from the precursor alone, with no sink for its carbon": [0, 0, 0, 0, 0, 0, 0], "Rh from the precursor alone, if its residues can form solids, and its carbon graphite, with no barrier": [0, 6.0, 7.6, 58, 850, 9100, 89000], "C left in broken ligands by its first dose": [10, 15, 14, 11, 11, 12, 13], "at_200_°C_where_the_cycles_give_no_growth": {"left_on_each_nm2": {"CHC*": 3.0, "C2*": 2.3, "N*": 2.2, "C*": 2.2}, "most_limiting_step": "C2H2* → C2H2(g), in the dose and purge of NH3. Its barrier on the bare face is 2.98 eV. Made ten times faster both ways, it raises the growth a few cycles later from 0.069 to 0.23, the most of 27 tried that pile up no residue. Over the last 20 of 200 more cycles the mean growth is 0.23 with that haste, and 0.069 without."}}, "RPBE": {"outcomes": {"50 to 250 °C": "no growth of Rh, with solid C favoured", "275 to 300 °C": "self-limited growth, with solid C favoured", "325 to 650 °C": "self-limited growth"}, "°C": [100, 150, 200, 250, 300, 350, 400], "Rh in a cycle": [0, 0, 0.0054, 0.073, 1.6, 2.7, 2.9], "Rh from the precursor alone, with no sink for its carbon": [0, 0, 0, 0, 0, 0, 0], "Rh from the precursor alone, if its residues can form solids, and its carbon graphite, with no barrier": [0.082, 5.4, 64, 900, 6900, 34000, 100000], "still_changing_in_the_last_cycle": "75 °C", "C left in broken ligands by its first dose": [6.0, 13, 11, 9.6, 9.4, 9.3, 8.9], "at_250_°C_where_the_cycles_give_no_growth": {"left_on_each_nm2": {"C*": 5.0, "N*": 1.9, "C2*": 1.6}, "most_limiting_step": "C* + N* → CN*, in the dose and purge of NH3. Its barrier on the bare face is 1.58 eV. Made ten times faster both ways, it raises the growth a few cycles later from 0.073 to 1.6, the most of 29 tried that pile up no residue. Over the last 20 of 200 more cycles the mean growth is 1.5 with that haste, and 0.073 without."}}, "rev-vdW-DF2, if every adsorbate crowds every other": {"50 to 575 °C": "no growth of Rh, with solid C favoured", "600 °C": "self-limited growth, with solid C favoured", "625 to 650 °C": "self-limited growth"}}, "one_simulated_cycle": {"about": "Cycle 3 of rev-vdW-DF2's simulation at 375 °C, on each nm². Only the largest amounts are given.", "doses": [{"dose": "Rh(acac)(CO)2", "gases_given_off_less_taken_up": {"CO(g)": 12, "H2(g)": 10, "Rh(acac)(CO)2(g)": -3.0, "HCN(g)": 0.33, "N2(g)": 0.19}, "left_after_its_purge": {"C2*": 4.2, "C*": 3.0, "N*": 0.18}}, {"dose": "NH3", "gases_given_off_less_taken_up": {"H2(g)": 250000, "NH3(g)": -160000, "N2(g)": 82000, "HCN(g)": 8.2, "C2H2(g)": 0.19}, "left_after_its_purge": {"C*": 2.4, "N*": 0.56, "CN*": 0.33, "C2*": 0.052}}]}, "simulated_window_up_to_400_°C": {"rev-vdW-DF2": "350 to 400 °C", "r²SCAN+rVV10": "375 to 400 °C", "optB88-vdW": "350 to 400 °C", "RPBE": "325 to 400 °C", "agreement": "All have one, and share 375 to 400 °C.", "rev-vdW-DF2, if every adsorbate crowds every other": "none", "what the precursor's own deposition leaves of each window if its carbon can also become graphite with no barrier": {"rev-vdW-DF2": "none", "r²SCAN+rVV10": "none", "optB88-vdW": "none", "RPBE": "none"}, "caveat": "Within rev-vdW-DF2's window, a long dose of the precursor by itself favours solid C. It might go on decomposing on that solid, which the model can't show, so a real window may end far lower.", "solids_within_a_cycle": "At 375 °C rev-vdW-DF2 favours solid C after Rh(acac)(CO)2, by 0.97 eV an atom. The model keeps such atoms on top, for another dose to remove, so a real film may be less pure, or that solid.", "self-limited growth, without the window's other conditions": {"rev-vdW-DF2": "275 to 400 °C", "r²SCAN+rVV10": "275 to 400 °C", "optB88-vdW": "225 to 400 °C", "RPBE": "275 to 400 °C"}}}